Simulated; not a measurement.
{"material": "amorphous AlYO₃ on GaN", "family": "amorphous insulators on GaN and silicon carbide", "design": {"channel": "GaN", "host": "Y", "guest": "Al", "share": 0.5, "nitrogen": 0}, "what": "one periodic stack of amorphous AlYO₃ and GaN(0001), with two interfaces", "formula": "Al23Ga120Y23H18N120O78", "method": "Quenched from the melt with the learned potential PET-MAD, and partly relaxed in r²SCAN with the channel's inner planes held. The barriers use this stack's line-up, HSE06 edges for the channel, and dielectric-dependent PBE0 edges for the vibrating glass. The channel is two mirrored halves, whose backs are capped with hydrogen and face each other across a gap.", "check_against_measurements": {"summary": "Barriers for holes were compared with 18 photoemission values from three groups, mostly of simple oxides on GaN. A change of insulator within one group's values was 0.63 eV off, against 1.03 eV for predicting no change, but among the metal oxides alone it was hardly better than predicting no change. Barriers for electrons failed the same check (1.6 eV off, no better than no change), and oxynitrides, the interface's own dipole and the other properties are unchecked.", "properties": {"barrier for holes": {"bar": "missed, with an error in a change of 0.63 eV, where 0.5 was allowed and predicting no change gives 1.03", "least_change_taken_as_resolved": "0.65 eV"}}, "failed": {"barrier for electrons": "an error in a change of 1.63 eV, against a bar of 0.50 and 1.60 for predicting no change"}}, "known_limit": "Against 12 measured cases on GaN and SiC, ten of this method's conduction edges were within about 0.8 eV, as often high as low. MgO's was about 3 eV too low, and that of an oxide of Al and Ti 1.5 eV too high. So a change in the barrier for electrons between insulators was no better than predicting none.", "caveats": ["By our own rule, a cell is partly crystallised if its cations' strongest Bragg peak is over half a perfect crystal's. Glassy ones have 0.15 to 0.4 of it, and some lie between.", "The hybrid's gaps of these glasses can miss those of real films by about 2 eV either way. Silica's is 9.9 eV against a measured 8.9 (Afanas'ev and Stesmans, 2000), and MgO's barriers on GaN are 2.3 eV for holes and 0.1 for electrons, against a measured 1.2 and 2.8 (Supardan and colleagues, 2019)."], "against_photoemission": "This very pair wasn't compared. In the check's Al₂O₃ on GaN, the insulator's conduction edge over the channel's valence edge is 0.13 eV above the median of 3 series of measurements (whose values span 0.8 eV), and the barrier for holes is within 0.1 eV of the median of 2 series of measurements (whose values span 0.8 eV). In the check's Al₀.₆₄Ti₀.₃₆O₁.₆₈ on GaN, the insulator's conduction edge over the channel's valence edge is 1.55 eV above one group's measured value, and the barrier for holes is 0.66 eV above one group's measured value. This design may miss by another amount.", "quench_ps": 13.8, "partly_crystallised": false, "strongest_bragg_peak_of_the_cations": 0.235, "barriers_ev": {"electrons": 2.378, "holes": 0.886}, "r2scan_gap_at_one_k_point_ev": 2.021, "largest_force_left_ev_angstrom": 0.22, "structure_from_learned_potential": {"lattice_angstrom": [[9.567, 5.524, 0.0], [-9.567, 5.524, 0.0], [0.0, 0.0, 46.668]], "sites_fractional": [["Ga", 0.9996, 0.4958, 0.6029], ["Ga", 0.1685, 0.8309, 0.6033], ["Ga", 0.0029, 0.0008, 0.6021], ["Ga", 0.1759, 0.3373, 0.5994], ["Ga", 0.335, 0.6623, 0.6005], ["Ga", 0.3314, 0.1623, 0.6002], ["Ga", 0.5103, 0.499, 0.6001], ["Ga", 0.6695, 0.8326, 0.6021], ["Ga", 0.5014, 0.9943, 0.5978], ["Ga", 0.6665, 0.325, 0.6004], ["Ga", 0.8411, 0.6691, 0.6005], ["Ga", 0.8418, 0.1677, 0.6007], ["N", 0.1666, 0.663, 0.588], ["N", 0.333, 0.9951, 0.5869], ["N", 0.1684, 0.1661, 0.5869], ["N", 0.3436, 0.5008, 0.587], ["N", 0.5013, 0.8273, 0.5869], ["N", 0.5017, 0.3287, 0.5871], ["N", 0.673, 0.6688, 0.5874], ["N", 0.8356, 0.9982, 0.5877], ["N", 0.6722, 0.1621, 0.5865], ["N", 0.8333, 0.4955, 0.5883], ["N", 0.0063, 0.8368, 0.588], ["N", 0.0069, 0.3362, 0.5869], ["Ga", 0.1662, 0.6663, 0.5462], ["Ga", 0.3322, 0.9987, 0.5454], ["Ga", 0.1664, 0.1661, 0.5454], ["Ga", 0.3347, 0.5003, 0.5452], ["Ga", 0.5003, 0.8319, 0.5452], ["Ga", 0.5001, 0.3325, 0.5453], ["Ga", 0.6677, 0.6675, 0.5456], ["Ga", 0.8337, 0.9996, 0.5459], ["Ga", 0.668, 0.1664, 0.545], ["Ga", 0.8338, 0.4994, 0.5459], ["Ga", 0.0016, 0.8345, 0.546], ["Ga", 0.0008, 0.3344, 0.5454], ["N", 0.0, 0.5, 0.5319], ["N", 0.1667, 0.8333, 0.5319], ["N", 0.0, 0.0, 0.5319], ["N", 0.1667, 0.3333, 0.5319], ["N", 0.3333, 0.6667, 0.5319], ["N", 0.3333, 0.1667, 0.5319], ["N", 0.5, 0.5, 0.5319], ["N", 0.6667, 0.8333, 0.5319], ["N", 0.5, 0.0, 0.5319], ["N", 0.6667, 0.3333, 0.5319], ["N", 0.8333, 0.6667, 0.5319], ["N", 0.8333, 0.1667, 0.5319], ["Ga", 0.0, 0.5, 0.4899], ["Ga", 0.1667, 0.8333, 0.4899], ["Ga", 0.0, 0.0, 0.4899], ["Ga", 0.1667, 0.3333, 0.4899], ["Ga", 0.3333, 0.6667, 0.4899], ["Ga", 0.3333, 0.1667, 0.4899], ["Ga", 0.5, 0.5, 0.4899], ["Ga", 0.6667, 0.8333, 0.4899], ["Ga", 0.5, 0.0, 0.4899], ["Ga", 0.6667, 0.3333, 0.4899], ["Ga", 0.8333, 0.6667, 0.4899], ["Ga", 0.8333, 0.1667, 0.4899], ["N", 0.1667, 0.6667, 0.4762], ["N", 0.3333, 1.0, 0.4762], ["N", 0.1667, 0.1667, 0.4762], ["N", 0.3333, 0.5, 0.4762], ["N", 0.5, 0.8333, 0.4762], ["N", 0.5, 0.3333, 0.4762], ["N", 0.6667, 0.6667, 0.4762], ["N", 0.8333, 1.0, 0.4762], ["N", 0.6667, 0.1667, 0.4762], ["N", 0.8333, 0.5, 0.4762], ["N", 0.0, 0.8333, 0.4762], ["N", 1.0, 0.3333, 0.4762], ["Ga", 0.1667, 0.6667, 0.4343], ["Ga", 0.3333, 1.0, 0.4343], ["Ga", 0.1667, 0.1667, 0.4343], ["Ga", 0.3333, 0.5, 0.4343], ["Ga", 0.5, 0.8333, 0.4343], ["Ga", 0.5, 0.3333, 0.4343], ["Ga", 0.6667, 0.6667, 0.4343], ["Ga", 0.8333, 1.0, 0.4343], ["Ga", 0.6667, 0.1667, 0.4343], ["Ga", 0.8333, 0.5, 0.4343], ["Ga", 0.0, 0.8333, 0.4343], ["Ga", 1.0, 0.3333, 0.4343], ["N", 0.0, 0.5, 0.4205], ["N", 0.1667, 0.8333, 0.4205], ["N", 0.0, 0.0, 0.4205], ["N", 0.1667, 0.3333, 0.4205], ["N", 0.3333, 0.6667, 0.4205], ["N", 0.3333, 0.1667, 0.4205], ["N", 0.5, 0.5, 0.4205], ["N", 0.6667, 0.8333, 0.4205], ["N", 0.5, 0.0, 0.4205], ["N", 0.6667, 0.3333, 0.4205], ["N", 0.8333, 0.6667, 0.4205], ["N", 0.8333, 0.1667, 0.4205], ["Ga", 0.0, 0.5, 0.3786], ["Ga", 0.1667, 0.8333, 0.3786], ["Ga", 0.0, 0.0, 0.3786], ["Ga", 0.1667, 0.3333, 0.3786], ["Ga", 0.3333, 0.6667, 0.3786], ["Ga", 0.3333, 0.1667, 0.3786], ["Ga", 0.5, 0.5, 0.3786], ["Ga", 0.6667, 0.8333, 0.3786], ["Ga", 0.5, 0.0, 0.3786], ["Ga", 0.6667, 0.3333, 0.3786], ["Ga", 0.8333, 0.6667, 0.3786], ["Ga", 0.8333, 0.1667, 0.3786], ["N", 0.1667, 0.6667, 0.3649], ["N", 0.3333, 1.0, 0.3649], ["N", 0.1667, 0.1667, 0.3649], ["N", 0.3333, 0.5, 0.3649], ["N", 0.5, 0.8333, 0.3649], ["N", 0.5, 0.3333, 0.3649], ["N", 0.6667, 0.6667, 0.3649], ["N", 0.8333, 1.0, 0.3649], ["N", 0.6667, 0.1667, 0.3649], ["N", 0.8333, 0.5, 0.3649], ["N", 0.0, 0.8333, 0.3649], ["N", 1.0, 0.3333, 0.3649], ["H", 0.3333, 1.0, 0.343], ["H", 0.1667, 0.1667, 0.343], ["H", 0.3333, 0.5, 0.343], ["H", 0.5, 0.8333, 0.343], ["H", 0.6667, 0.6667, 0.343], ["H", 0.6667, 0.1667, 0.343], ["H", 0.8333, 0.5, 0.343], ["H", 0.0, 0.8333, 0.343], ["H", 1.0, 0.3333, 0.343], ["Ga", 0.0029, 0.5065, 0.0019], ["Ga", 0.1693, 0.8394, 0.9982], ["Ga", 0.0042, 0.0072, 0.9978], ["Ga", 0.1695, 0.34, 0.999], ["Ga", 0.3396, 0.6769, 0.0005], ["Ga", 0.3301, 0.1694, 0.9992], ["Ga", 0.502, 0.5037, 0.0069], ["Ga", 0.668, 0.8378, 0.9972], ["Ga", 0.4952, 0.9998, 0.9992], ["Ga", 0.6695, 0.3334, 0.0008], ["Ga", 0.8371, 0.6688, 0.9988], ["Ga", 0.8336, 0.1673, 0.0067], ["N", 0.169, 0.6731, 0.0142], ["N", 0.3337, 0.0055, 0.0142], ["N", 0.1671, 0.1741, 0.0135], ["N", 0.3352, 0.5046, 0.0143], ["N", 0.5051, 0.8401, 0.014], ["N", 0.5021, 0.3351, 0.0132], ["N", 0.6708, 0.6709, 0.0128], ["N", 0.8359, 0.0015, 0.0135], ["N", 0.6649, 0.1651, 0.014], ["N", 0.8337, 0.5022, 0.0144], ["N", 0.9997, 0.8377, 0.0126], ["N", 0.0011, 0.3367, 0.0139], ["Ga", 0.1676, 0.669, 0.0556], ["Ga", 0.3329, 1.0, 0.0554], ["Ga", 0.1664, 0.1671, 0.0551], ["Ga", 0.332, 0.5006, 0.0564], ["Ga", 0.5011, 0.8346, 0.0554], ["Ga", 0.4995, 0.3315, 0.0561], ["Ga", 0.6695, 0.6694, 0.0558], ["Ga", 0.834, 0.9982, 0.0558], ["Ga", 0.6646, 0.1655, 0.0564], ["Ga", 0.8336, 0.501, 0.0559], ["Ga", 0.0009, 0.8343, 0.0546], ["Ga", 0.0016, 0.3349, 0.0564], ["N", 0.0, 0.5, 0.0694], ["N", 0.1667, 0.8333, 0.0694], ["N", 0.0, 0.0, 0.0694], ["N", 0.1667, 0.3333, 0.0694], ["N", 0.3333, 0.6667, 0.0694], ["N", 0.3333, 0.1667, 0.0694], ["N", 0.5, 0.5, 0.0694], ["N", 0.6667, 0.8333, 0.0694], ["N", 0.5, 0.0, 0.0694], ["N", 0.6667, 0.3333, 0.0694], ["N", 0.8333, 0.6667, 0.0694], ["N", 0.8333, 0.1667, 0.0694], ["Ga", 0.0, 0.5, 0.1113], ["Ga", 0.1667, 0.8333, 0.1113], ["Ga", 0.0, 0.0, 0.1113], ["Ga", 0.1667, 0.3333, 0.1113], ["Ga", 0.3333, 0.6667, 0.1113], ["Ga", 0.3333, 0.1667, 0.1113], ["Ga", 0.5, 0.5, 0.1113], ["Ga", 0.6667, 0.8333, 0.1113], ["Ga", 0.5, 0.0, 0.1113], ["Ga", 0.6667, 0.3333, 0.1113], ["Ga", 0.8333, 0.6667, 0.1113], ["Ga", 0.8333, 0.1667, 0.1113], ["N", 0.1667, 0.6667, 0.125], ["N", 0.3333, 1.0, 0.125], ["N", 0.1667, 0.1667, 0.125], ["N", 0.3333, 0.5, 0.125], ["N", 0.5, 0.8333, 0.125], ["N", 0.5, 0.3333, 0.125], ["N", 0.6667, 0.6667, 0.125], ["N", 0.8333, 1.0, 0.125], ["N", 0.6667, 0.1667, 0.125], ["N", 0.8333, 0.5, 0.125], ["N", 0.0, 0.8333, 0.125], ["N", 1.0, 0.3333, 0.125], ["Ga", 0.1667, 0.6667, 0.167], ["Ga", 0.3333, 1.0, 0.167], ["Ga", 0.1667, 0.1667, 0.167], ["Ga", 0.3333, 0.5, 0.167], ["Ga", 0.5, 0.8333, 0.167], ["Ga", 0.5, 0.3333, 0.167], ["Ga", 0.6667, 0.6667, 0.167], ["Ga", 0.8333, 1.0, 0.167], ["Ga", 0.6667, 0.1667, 0.167], ["Ga", 0.8333, 0.5, 0.167], ["Ga", 0.0, 0.8333, 0.167], ["Ga", 1.0, 0.3333, 0.167], ["N", 0.0, 0.5, 0.1807], ["N", 0.1667, 0.8333, 0.1807], ["N", 0.0, 0.0, 0.1807], ["N", 0.1667, 0.3333, 0.1807], ["N", 0.3333, 0.6667, 0.1807], ["N", 0.3333, 0.1667, 0.1807], ["N", 0.5, 0.5, 0.1807], ["N", 0.6667, 0.8333, 0.1807], ["N", 0.5, 0.0, 0.1807], ["N", 0.6667, 0.3333, 0.1807], ["N", 0.8333, 0.6667, 0.1807], ["N", 0.8333, 0.1667, 0.1807], ["Ga", 0.0, 0.5, 0.2226], ["Ga", 0.1667, 0.8333, 0.2226], ["Ga", 0.0, 0.0, 0.2226], ["Ga", 0.1667, 0.3333, 0.2226], ["Ga", 0.3333, 0.6667, 0.2226], ["Ga", 0.3333, 0.1667, 0.2226], ["Ga", 0.5, 0.5, 0.2226], ["Ga", 0.6667, 0.8333, 0.2226], ["Ga", 0.5, 0.0, 0.2226], ["Ga", 0.6667, 0.3333, 0.2226], ["Ga", 0.8333, 0.6667, 0.2226], ["Ga", 0.8333, 0.1667, 0.2226], ["N", 0.1667, 0.6667, 0.2363], ["N", 0.3333, 1.0, 0.2363], ["N", 0.1667, 0.1667, 0.2363], ["N", 0.3333, 0.5, 0.2363], ["N", 0.5, 0.8333, 0.2363], ["N", 0.5, 0.3333, 0.2363], ["N", 0.6667, 0.6667, 0.2363], ["N", 0.8333, 1.0, 0.2363], ["N", 0.6667, 0.1667, 0.2363], ["N", 0.8333, 0.5, 0.2363], ["N", 0.0, 0.8333, 0.2363], ["N", 1.0, 0.3333, 0.2363], ["H", 0.3333, 1.0, 0.2582], ["H", 0.1667, 0.1667, 0.2582], ["H", 0.3333, 0.5, 0.2582], ["H", 0.5, 0.8333, 0.2582], ["H", 0.6667, 0.6667, 0.2582], ["H", 0.6667, 0.1667, 0.2582], ["H", 0.8333, 0.5, 0.2582], ["H", 0.0, 0.8333, 0.2582], ["H", 1.0, 0.3333, 0.2582], ["O", 0.1459, 0.0793, 0.8002], ["O", 0.6561, 0.9067, 0.8836], ["Y", 0.349, 0.1633, 0.7699], ["O", 0.0259, 0.7736, 0.7851], ["O", 0.3173, 0.9746, 0.7978], ["Y", 0.2741, 0.6124, 0.8339], ["Al", 0.1287, 0.4542, 0.8867], ["O", 0.8648, 0.8909, 0.7906], ["O", 0.757, 0.2627, 0.7156], ["O", 0.5367, 0.5005, 0.6399], ["Y", 0.1985, 0.8116, 0.8797], ["O", 0.46, 0.1273, 0.6871], ["O", 0.3304, 0.0864, 0.8571], ["O", 0.055, 0.8563, 0.8423], ["Y", 0.8114, 0.3005, 0.6707], ["Y", 0.8774, 0.5106, 0.8739], ["Al", 0.3372, 0.0319, 0.9444], ["Al", 0.4831, 0.1342, 0.6504], ["O", 0.1731, 0.3741, 0.9601], ["O", 0.193, 0.3366, 0.6394], ["O", 0.6448, 0.2755, 0.6392], ["O", 0.7487, 0.4795, 0.8358], ["O", 0.0979, 0.5685, 0.8624], ["O", 0.4452, 0.3885, 0.8461], ["O", 0.7095, 0.6843, 0.6848], ["O", 0.5793, 0.0559, 0.8411], ["Al", 0.309, 0.6983, 0.7083], ["O", 0.9001, 0.6757, 0.7295], ["Y", 0.8195, 0.702, 0.8107], ["O", 0.2047, 0.0935, 0.7327], ["Y", 0.9909, 0.9293, 0.747], ["O", 0.6214, 0.0121, 0.7604], ["Y", 0.9727, 0.6998, 0.681], ["O", 0.8526, 0.4012, 0.7801], ["Al", 0.7431, 0.684, 0.7219], ["O", 0.0093, 0.0318, 0.6414], ["Y", 0.2258, 0.0931, 0.6839], ["O", 0.7084, 0.3381, 0.9627], ["O", 0.0221, 0.9044, 0.6923], ["Y", 0.1843, 0.301, 0.7279], ["O", 0.1829, 0.5752, 0.9134], ["Al", 0.5021, 0.8943, 0.8614], ["O", 0.4914, 0.1681, 0.9166], ["Y", 0.555, 0.8957, 0.9298], ["Al", 0.1712, 0.6499, 0.6528], ["Al", 0.575, 0.4053, 0.823], ["O", 0.2092, 0.4089, 0.8098], ["O", 0.0497, 0.2855, 0.902], ["O", 0.3441, 0.3619, 0.7637], ["O", 0.8458, 0.6735, 0.6395], ["O", 0.4202, 0.6281, 0.7736], ["Y", 0.7546, 0.2609, 0.8206], ["O", 0.5014, 0.7432, 0.8443], ["O", 0.3158, 0.6402, 0.6402], ["Y", 0.8488, 0.1268, 0.8846], ["Y", 0.4281, 0.8406, 0.7784], ["O", 0.1554, 0.7952, 0.6423], ["O", 0.0465, 0.1807, 0.6892], ["O", 0.9868, 0.7077, 0.8989], ["O", 0.4931, 0.9877, 0.6378], ["Al", 0.9518, 0.0703, 0.7987], ["O", 0.2636, 0.452, 0.8667], ["O", 0.971, 0.9859, 0.8963], ["O", 0.8531, 0.6494, 0.9595], ["O", 0.554, 0.6022, 0.8902], ["Al", 0.1793, 0.5363, 0.9484], ["Y", 0.0143, 0.5864, 0.7616], ["Al", 0.2332, 0.4999, 0.7773], ["Y", 0.5491, 0.0264, 0.7182], ["O", 0.8533, 0.3028, 0.8622], ["O", 0.2026, 0.6377, 0.7902], ["O", 0.508, 0.1835, 0.7436], ["O", 0.8895, 0.2004, 0.6394], ["O", 0.3219, 0.1721, 0.9604], ["O", 0.3626, 0.3223, 0.6947], ["Y", 0.1501, 0.1995, 0.9302], ["Al", 0.4159, 0.4489, 0.879], ["O", 0.3387, 0.8116, 0.7376], ["O", 0.328, 0.2854, 0.8974], ["O", 0.8575, 0.1602, 0.8021], ["O", 0.7889, 0.4115, 0.9144], ["O", 0.0111, 0.0274, 0.959], ["Y", 0.9941, 0.8492, 0.9317], ["Al", 0.6298, 0.7468, 0.8681], ["O", 0.7934, 0.8613, 0.726], ["O", 0.9968, 0.1321, 0.7589], ["O", 0.4765, 0.0089, 0.9601], ["O", 0.7888, 0.7809, 0.8525], ["Al", 0.1382, 0.9131, 0.8083], ["O", 0.6997, 0.0413, 0.6814], ["Y", 0.8326, 0.9266, 0.6795], ["O", 0.0058, 0.5009, 0.6435], ["Al", 0.6941, 0.5641, 0.6583], ["O", 0.1808, 0.8752, 0.9598], ["O", 0.3346, 0.8433, 0.8406], ["O", 0.2987, 0.5335, 0.7072], ["Al", 0.8538, 0.4978, 0.9473], ["O", 0.1494, 0.6611, 0.6905], ["O", 0.0111, 0.5109, 0.9618], ["Al", 0.362, 0.1465, 0.8923], ["Y", 0.214, 0.2543, 0.8359], ["Y", 0.5726, 0.3405, 0.7129], ["O", 0.6047, 0.533, 0.7967], ["O", 0.4088, 0.8761, 0.8944], ["Al", 0.5649, 0.9087, 0.6599], ["O", 0.2272, 0.0007, 0.9122], ["O", 0.9861, 0.0819, 0.8415], ["O", 0.453, 0.8167, 0.6877], ["O", 0.6012, 0.5399, 0.7373], ["Al", 0.4994, 0.526, 0.7674], ["Al", 0.6637, 0.2401, 0.9285], ["Al", 0.0377, 0.1977, 0.6522], ["O", 0.5199, 0.2321, 0.8117], ["Al", 0.9576, 0.927, 0.8604], ["O", 0.335, 0.1386, 0.6391], ["Al", 0.4237, 0.0546, 0.83], ["Y", 0.3662, 0.4894, 0.6675], ["O", 0.3321, 0.676, 0.9622], ["Y", 0.8474, 0.2166, 0.7567], ["O", 0.7221, 0.122, 0.9224], ["O", 0.0973, 0.4247, 0.7514], ["O", 0.661, 0.8458, 0.6414], ["O", 0.6692, 0.8444, 0.9595], ["O", 0.7492, 0.4701, 0.6806]]}, "structure_after_r2scan": {"lattice_angstrom": [[9.567, 5.524, 0.0], [-9.567, 5.524, 0.0], [0.0, 0.0, 46.668]], "sites_fractional": [["Ga", 0.9981, 0.4957, 0.6025], ["Ga", 0.1663, 0.8321, 0.603], ["Ga", 0.9999, 0.0011, 0.6023], ["Ga", 0.1737, 0.3374, 0.5992], ["Ga", 0.3327, 0.6643, 0.601], ["Ga", 0.3295, 0.1635, 0.6008], ["Ga", 0.5088, 0.5005, 0.6008], ["Ga", 0.6659, 0.8339, 0.6036], ["Ga", 0.4993, 0.9958, 0.599], ["Ga", 0.6654, 0.3265, 0.6006], ["Ga", 0.8396, 0.67, 0.6009], ["Ga", 0.839, 0.1683, 0.6011], ["N", 0.165, 0.6638, 0.5878], ["N", 0.332, 0.997, 0.5873], ["N", 0.1666, 0.1661, 0.587], ["N", 0.3421, 0.5026, 0.5874], ["N", 0.4993, 0.8293, 0.5875], ["N", 0.5002, 0.3303, 0.5874], ["N", 0.6714, 0.6708, 0.588], ["N", 0.832, 0.9981, 0.5881], ["N", 0.6698, 0.1626, 0.5869], ["N", 0.8321, 0.4969, 0.5882], ["N", 0.004, 0.8375, 0.588], ["N", 0.0048, 0.3357, 0.5868], ["Ga", 0.1661, 0.6664, 0.5461], ["Ga", 0.3323, 0.999, 0.5457], ["Ga", 0.1663, 0.166, 0.5455], ["Ga", 0.3348, 0.5008, 0.5455], ["Ga", 0.5003, 0.8325, 0.5457], ["Ga", 0.4998, 0.3329, 0.5457], ["Ga", 0.6676, 0.6681, 0.5461], ["Ga", 0.833, 0.9995, 0.5462], ["Ga", 0.6676, 0.1662, 0.5453], ["Ga", 0.8335, 0.4996, 0.5461], ["Ga", 0.0012, 0.8346, 0.5461], ["Ga", 0.0004, 0.3342, 0.5455], ["N", 0.0, 0.5, 0.5319], ["N", 0.1667, 0.8333, 0.5319], ["N", 0.0, 0.0, 0.5319], ["N", 0.1667, 0.3333, 0.5319], ["N", 0.3333, 0.6667, 0.5319], ["N", 0.3333, 0.1667, 0.5319], ["N", 0.5, 0.5, 0.5319], ["N", 0.6667, 0.8333, 0.5319], ["N", 0.5, 0.0, 0.5319], ["N", 0.6667, 0.3333, 0.5319], ["N", 0.8333, 0.6667, 0.5319], ["N", 0.8333, 0.1667, 0.5319], ["Ga", 0.0, 0.5, 0.4899], ["Ga", 0.1667, 0.8333, 0.4899], ["Ga", 0.0, 0.0, 0.4899], ["Ga", 0.1667, 0.3333, 0.4899], ["Ga", 0.3333, 0.6667, 0.4899], ["Ga", 0.3333, 0.1667, 0.4899], ["Ga", 0.5, 0.5, 0.4899], ["Ga", 0.6667, 0.8333, 0.4899], ["Ga", 0.5, 0.0, 0.4899], ["Ga", 0.6667, 0.3333, 0.4899], ["Ga", 0.8333, 0.6667, 0.4899], ["Ga", 0.8333, 0.1667, 0.4899], ["N", 0.1667, 0.6667, 0.4762], ["N", 0.3333, 1.0, 0.4762], ["N", 0.1667, 0.1667, 0.4762], ["N", 0.3333, 0.5, 0.4762], ["N", 0.5, 0.8333, 0.4762], ["N", 0.5, 0.3333, 0.4762], ["N", 0.6667, 0.6667, 0.4762], ["N", 0.8333, 1.0, 0.4762], ["N", 0.6667, 0.1667, 0.4762], ["N", 0.8333, 0.5, 0.4762], ["N", 0.0, 0.8333, 0.4762], ["N", 1.0, 0.3333, 0.4762], ["Ga", 0.1667, 0.6667, 0.4343], ["Ga", 0.3333, 1.0, 0.4343], ["Ga", 0.1667, 0.1667, 0.4343], ["Ga", 0.3333, 0.5, 0.4343], ["Ga", 0.5, 0.8333, 0.4343], ["Ga", 0.5, 0.3333, 0.4343], ["Ga", 0.6667, 0.6667, 0.4343], ["Ga", 0.8333, 1.0, 0.4343], ["Ga", 0.6667, 0.1667, 0.4343], ["Ga", 0.8333, 0.5, 0.4343], ["Ga", 0.0, 0.8333, 0.4343], ["Ga", 1.0, 0.3333, 0.4343], ["N", 0.0, 0.5, 0.4205], ["N", 0.1667, 0.8333, 0.4205], ["N", 0.0, 0.0, 0.4205], ["N", 0.1667, 0.3333, 0.4205], ["N", 0.3333, 0.6667, 0.4205], ["N", 0.3333, 0.1667, 0.4205], ["N", 0.5, 0.5, 0.4205], ["N", 0.6667, 0.8333, 0.4205], ["N", 0.5, 0.0, 0.4205], ["N", 0.6667, 0.3333, 0.4205], ["N", 0.8333, 0.6667, 0.4205], ["N", 0.8333, 0.1667, 0.4205], ["Ga", 0.0, 0.5, 0.3786], ["Ga", 0.1667, 0.8333, 0.3786], ["Ga", 0.0, 0.0, 0.3786], ["Ga", 0.1667, 0.3333, 0.3786], ["Ga", 0.3333, 0.6667, 0.3786], ["Ga", 0.3333, 0.1667, 0.3786], ["Ga", 0.5, 0.5, 0.3786], ["Ga", 0.6667, 0.8333, 0.3786], ["Ga", 0.5, 0.0, 0.3786], ["Ga", 0.6667, 0.3333, 0.3786], ["Ga", 0.8333, 0.6667, 0.3786], ["Ga", 0.8333, 0.1667, 0.3786], ["N", 0.1667, 0.6667, 0.3649], ["N", 0.3333, 1.0, 0.3649], ["N", 0.1667, 0.1667, 0.3649], ["N", 0.3333, 0.5, 0.3649], ["N", 0.5, 0.8333, 0.3649], ["N", 0.5, 0.3333, 0.3649], ["N", 0.6667, 0.6667, 0.3649], ["N", 0.8333, 1.0, 0.3649], ["N", 0.6667, 0.1667, 0.3649], ["N", 0.8333, 0.5, 0.3649], ["N", 0.0, 0.8333, 0.3649], ["N", 1.0, 0.3333, 0.3649], ["H", 0.3333, 1.0, 0.343], ["H", 0.1667, 0.1667, 0.343], ["H", 0.3333, 0.5, 0.343], ["H", 0.5, 0.8333, 0.343], ["H", 0.6667, 0.6667, 0.343], ["H", 0.6667, 0.1667, 0.343], ["H", 0.8333, 0.5, 0.343], ["H", 0.0, 0.8333, 0.343], ["H", 1.0, 0.3333, 0.343], ["Ga", 0.0001, 0.5049, 0.0031], ["Ga", 0.1687, 0.8391, 0.9984], ["Ga", 0.002, 0.0053, 0.9977], ["Ga", 0.165, 0.3346, 0.9977], ["Ga", 0.3321, 0.6704, 0.9974], ["Ga", 0.3285, 0.1683, 0.9994], ["Ga", 0.4999, 0.5022, 0.006], ["Ga", 0.6636, 0.8359, 0.9971], ["Ga", 0.4929, 0.9971, 0.9991], ["Ga", 0.6674, 0.3317, 0.0008], ["Ga", 0.8358, 0.6682, 0.999], ["Ga", 0.8328, 0.1667, 0.0063], ["N", 0.1678, 0.6724, 0.0141], ["N", 0.3331, 0.0049, 0.0144], ["N", 0.165, 0.172, 0.0136], ["N", 0.3317, 0.5009, 0.0131], ["N", 0.497, 0.8332, 0.0132], ["N", 0.501, 0.3345, 0.0134], ["N", 0.6686, 0.6698, 0.0126], ["N", 0.833, 0.9997, 0.0134], ["N", 0.6633, 0.1633, 0.0139], ["N", 0.8304, 0.5008, 0.0148], ["N", 0.999, 0.8366, 0.0128], ["N", 0.0001, 0.335, 0.0142], ["Ga", 0.1683, 0.6694, 0.0553], ["Ga", 0.3328, 0.0, 0.0554], ["Ga", 0.1661, 0.1672, 0.055], ["Ga", 0.3313, 0.5005, 0.0555], ["Ga", 0.4992, 0.8332, 0.0547], ["Ga", 0.4994, 0.3317, 0.0559], ["Ga", 0.669, 0.669, 0.0555], ["Ga", 0.8337, 0.998, 0.0556], ["Ga", 0.6644, 0.1652, 0.0562], ["Ga", 0.833, 0.5009, 0.056], ["Ga", 0.0008, 0.8342, 0.0546], ["Ga", 0.0016, 0.3344, 0.0563], ["N", 0.0, 0.5, 0.0694], ["N", 0.1667, 0.8333, 0.0694], ["N", 0.0, 0.0, 0.0694], ["N", 0.1667, 0.3333, 0.0694], ["N", 0.3333, 0.6667, 0.0694], ["N", 0.3333, 0.1667, 0.0694], ["N", 0.5, 0.5, 0.0694], ["N", 0.6667, 0.8333, 0.0694], ["N", 0.5, 0.0, 0.0694], ["N", 0.6667, 0.3333, 0.0694], ["N", 0.8333, 0.6667, 0.0694], ["N", 0.8333, 0.1667, 0.0694], ["Ga", 0.0, 0.5, 0.1113], ["Ga", 0.1667, 0.8333, 0.1113], ["Ga", 0.0, 0.0, 0.1113], ["Ga", 0.1667, 0.3333, 0.1113], ["Ga", 0.3333, 0.6667, 0.1113], ["Ga", 0.3333, 0.1667, 0.1113], ["Ga", 0.5, 0.5, 0.1113], ["Ga", 0.6667, 0.8333, 0.1113], ["Ga", 0.5, 0.0, 0.1113], ["Ga", 0.6667, 0.3333, 0.1113], ["Ga", 0.8333, 0.6667, 0.1113], ["Ga", 0.8333, 0.1667, 0.1113], ["N", 0.1667, 0.6667, 0.125], ["N", 0.3333, 1.0, 0.125], ["N", 0.1667, 0.1667, 0.125], ["N", 0.3333, 0.5, 0.125], ["N", 0.5, 0.8333, 0.125], ["N", 0.5, 0.3333, 0.125], ["N", 0.6667, 0.6667, 0.125], ["N", 0.8333, 1.0, 0.125], ["N", 0.6667, 0.1667, 0.125], ["N", 0.8333, 0.5, 0.125], ["N", 0.0, 0.8333, 0.125], ["N", 1.0, 0.3333, 0.125], ["Ga", 0.1667, 0.6667, 0.167], ["Ga", 0.3333, 1.0, 0.167], ["Ga", 0.1667, 0.1667, 0.167], ["Ga", 0.3333, 0.5, 0.167], ["Ga", 0.5, 0.8333, 0.167], ["Ga", 0.5, 0.3333, 0.167], ["Ga", 0.6667, 0.6667, 0.167], ["Ga", 0.8333, 1.0, 0.167], ["Ga", 0.6667, 0.1667, 0.167], ["Ga", 0.8333, 0.5, 0.167], ["Ga", 0.0, 0.8333, 0.167], ["Ga", 1.0, 0.3333, 0.167], ["N", 0.0, 0.5, 0.1807], ["N", 0.1667, 0.8333, 0.1807], ["N", 0.0, 0.0, 0.1807], ["N", 0.1667, 0.3333, 0.1807], ["N", 0.3333, 0.6667, 0.1807], ["N", 0.3333, 0.1667, 0.1807], ["N", 0.5, 0.5, 0.1807], ["N", 0.6667, 0.8333, 0.1807], ["N", 0.5, 0.0, 0.1807], ["N", 0.6667, 0.3333, 0.1807], ["N", 0.8333, 0.6667, 0.1807], ["N", 0.8333, 0.1667, 0.1807], ["Ga", 0.0, 0.5, 0.2226], ["Ga", 0.1667, 0.8333, 0.2226], ["Ga", 0.0, 0.0, 0.2226], ["Ga", 0.1667, 0.3333, 0.2226], ["Ga", 0.3333, 0.6667, 0.2226], ["Ga", 0.3333, 0.1667, 0.2226], ["Ga", 0.5, 0.5, 0.2226], ["Ga", 0.6667, 0.8333, 0.2226], ["Ga", 0.5, 0.0, 0.2226], ["Ga", 0.6667, 0.3333, 0.2226], ["Ga", 0.8333, 0.6667, 0.2226], ["Ga", 0.8333, 0.1667, 0.2226], ["N", 0.1667, 0.6667, 0.2363], ["N", 0.3333, 1.0, 0.2363], ["N", 0.1667, 0.1667, 0.2363], ["N", 0.3333, 0.5, 0.2363], ["N", 0.5, 0.8333, 0.2363], ["N", 0.5, 0.3333, 0.2363], ["N", 0.6667, 0.6667, 0.2363], ["N", 0.8333, 1.0, 0.2363], ["N", 0.6667, 0.1667, 0.2363], ["N", 0.8333, 0.5, 0.2363], ["N", 0.0, 0.8333, 0.2363], ["N", 1.0, 0.3333, 0.2363], ["H", 0.3333, 1.0, 0.2582], ["H", 0.1667, 0.1667, 0.2582], ["H", 0.3333, 0.5, 0.2582], ["H", 0.5, 0.8333, 0.2582], ["H", 0.6667, 0.6667, 0.2582], ["H", 0.6667, 0.1667, 0.2582], ["H", 0.8333, 0.5, 0.2582], ["H", 0.0, 0.8333, 0.2582], ["H", 1.0, 0.3333, 0.2582], ["O", 0.1482, 0.1017, 0.8029], ["O", 0.6745, 0.9118, 0.8848], ["Y", 0.3544, 0.188, 0.7727], ["O", 0.0412, 0.797, 0.7854], ["O", 0.3249, 0.0012, 0.799], ["Y", 0.3003, 0.6282, 0.8353], ["Al", 0.1029, 0.4386, 0.8808], ["O", 0.8699, 0.8983, 0.7915], ["O", 0.7687, 0.2652, 0.7173], ["O", 0.5339, 0.5069, 0.6408], ["Y", 0.2187, 0.8403, 0.8758], ["O", 0.4639, 0.1448, 0.6883], ["O", 0.3507, 0.0857, 0.8592], ["O", 0.0702, 0.8755, 0.8428], ["Y", 0.8107, 0.3068, 0.6718], ["Y", 0.9047, 0.5382, 0.8765], ["Al", 0.3403, 0.0358, 0.945], ["Al", 0.4827, 0.1429, 0.6515], ["O", 0.1505, 0.3528, 0.9585], ["O", 0.1892, 0.3389, 0.639], ["O", 0.6444, 0.2802, 0.6393], ["O", 0.7587, 0.4896, 0.8391], ["O", 0.1304, 0.6116, 0.8618], ["O", 0.4436, 0.3926, 0.8471], ["O", 0.7138, 0.6926, 0.6859], ["O", 0.6185, 0.0877, 0.8477], ["Al", 0.2928, 0.7008, 0.7096], ["O", 0.8976, 0.692, 0.7307], ["Y", 0.83, 0.7089, 0.8107], ["O", 0.2109, 0.1111, 0.7346], ["Y", 0.9943, 0.9398, 0.7475], ["O", 0.597, 0.0088, 0.7618], ["Y", 0.9677, 0.7106, 0.6828], ["O", 0.8677, 0.4215, 0.7822], ["Al", 0.7411, 0.6991, 0.7235], ["O", 0.002, 0.0343, 0.6412], ["Y", 0.2281, 0.1051, 0.6857], ["O", 0.7048, 0.3365, 0.9626], ["O", 0.0257, 0.9182, 0.6935], ["Y", 0.1817, 0.3113, 0.7288], ["O", 0.0865, 0.5035, 0.913], ["Al", 0.528, 0.9065, 0.8608], ["O", 0.4959, 0.168, 0.9178], ["Y", 0.5675, 0.9119, 0.928], ["Al", 0.1621, 0.6521, 0.6527], ["Al", 0.5829, 0.4144, 0.8261], ["O", 0.2031, 0.4082, 0.8146], ["O", 0.0708, 0.2633, 0.8906], ["O", 0.3378, 0.3857, 0.7658], ["O", 0.8423, 0.6757, 0.6399], ["O", 0.4209, 0.6397, 0.7801], ["Y", 0.7824, 0.2943, 0.8222], ["O", 0.5263, 0.7528, 0.8456], ["O", 0.3115, 0.6472, 0.6409], ["Y", 0.8499, 0.1312, 0.8802], ["Y", 0.4067, 0.8422, 0.7797], ["O", 0.1486, 0.7971, 0.6417], ["O", 0.0468, 0.1888, 0.6891], ["O", 0.0124, 0.734, 0.8976], ["O", 0.4873, 0.9923, 0.6391], ["Al", 0.9557, 0.0785, 0.8002], ["O", 0.2779, 0.4783, 0.8702], ["O", 0.9775, 0.9852, 0.8978], ["O", 0.8532, 0.651, 0.9597], ["O", 0.5668, 0.6056, 0.8924], ["Al", 0.1473, 0.5089, 0.9465], ["Y", 0.0418, 0.6116, 0.7631], ["Al", 0.2339, 0.4941, 0.7811], ["Y", 0.5648, 0.0572, 0.7201], ["O", 0.9224, 0.3489, 0.8622], ["O", 0.198, 0.6335, 0.7942], ["O", 0.5123, 0.2123, 0.745], ["O", 0.8847, 0.2031, 0.6398], ["O", 0.3238, 0.174, 0.9609], ["O", 0.361, 0.3353, 0.6958], ["Y", 0.1427, 0.1878, 0.9272], ["Al", 0.423, 0.459, 0.8804], ["O", 0.2767, 0.7739, 0.7419], ["O", 0.3352, 0.2916, 0.8975], ["O", 0.8653, 0.1738, 0.8037], ["O", 0.7833, 0.4236, 0.9141], ["O", 0.0087, 0.0235, 0.9592], ["Y", 0.0, 0.8494, 0.9325], ["Al", 0.645, 0.749, 0.8702], ["O", 0.7932, 0.8766, 0.7262], ["O", 0.9975, 0.1405, 0.7596], ["O", 0.4748, 0.0042, 0.9601], ["O", 0.7998, 0.7755, 0.854], ["Al", 0.1469, 0.939, 0.8088], ["O", 0.6949, 0.048, 0.6819], ["Y", 0.8298, 0.9383, 0.6807], ["O", 0.0025, 0.4996, 0.6427], ["Al", 0.6918, 0.5704, 0.6592], ["O", 0.1843, 0.8777, 0.9603], ["O", 0.3819, 0.8738, 0.8356], ["O", 0.2884, 0.5392, 0.7062], ["Al", 0.8484, 0.4967, 0.948], ["O", 0.138, 0.6632, 0.6899], ["O", 0.997, 0.5022, 0.9639], ["Al", 0.3729, 0.1561, 0.8932], ["Y", 0.1964, 0.2614, 0.8439], ["Y", 0.5644, 0.3612, 0.7136], ["O", 0.61, 0.5375, 0.7985], ["O", 0.4171, 0.8685, 0.8922], ["Al", 0.5533, 0.9111, 0.6625], ["O", 0.2347, 0.0118, 0.9128], ["O", 0.9712, 0.0734, 0.8427], ["O", 0.4429, 0.8345, 0.692], ["O", 0.5963, 0.5591, 0.7392], ["Al", 0.5021, 0.5431, 0.7709], ["Al", 0.6702, 0.2501, 0.9275], ["Al", 0.034, 0.2012, 0.6521], ["O", 0.5443, 0.246, 0.8144], ["Al", 0.9609, 0.927, 0.8621], ["O", 0.3343, 0.1465, 0.64], ["Al", 0.4514, 0.0703, 0.831], ["Y", 0.3577, 0.4937, 0.6673], ["O", 0.3035, 0.6487, 0.9594], ["Y", 0.8639, 0.2405, 0.7588], ["O", 0.7329, 0.1368, 0.9201], ["O", 0.1011, 0.4308, 0.7539], ["O", 0.6482, 0.8467, 0.643], ["O", 0.6572, 0.8429, 0.9595], ["O", 0.7433, 0.473, 0.6816]]}, "definitions": "The barrier for holes is the channel's valence edge less the insulator's, and that for electrons is the insulator's conduction edge less the channel's. By our own rule, the glass's valence edge passes over one filled level for every 20 anions, which in oxides usually puts it 0.2 to 0.7 eV under the highest, and with nitrogen can put it further. Its conduction edge passes over up to as many empty levels that are spread over fewer than ten atoms.", "run_times": ["r²SCAN and HSE06 on the channel's crystal (4 atoms): 11 s on 16 vCPUs (Intel Xeon).", "melt, quench and vibrations of the glass with PET-MAD, 6 runs (110 atoms): 1,494 to 2,301 s each on 4 vCPUs (AMD EPYC).", "r²SCAN relaxation of the glass in the DFT code, 6 runs (110 atoms): 90 to 662 s each on 16 vCPUs (AMD EPYC, Intel Xeon).", "levels of the glass in the DFT code, once with HSE06 and twice with dielectric-dependent PBE0, 6 runs (110 atoms): 173 to 328 s each on 16 vCPUs (AMD EPYC, Intel Xeon).", "melt and quench of the insulator on the channel with PET-MAD, 10 runs (292 atoms): 1,172 to 1,667 s each on 16 vCPUs (AMD EPYC).", "r²SCAN relaxation of the stack in the DFT code, 10 runs (382 atoms): 294 to 657 s each on 16 vCPUs (AMD EPYC, Intel Xeon)."]}